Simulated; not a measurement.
{"formula": "Y2MgSnC", "space_group": "P4/mmm", "property": "Mössbauer parameters", "of": {"nucleus": "119Sn"}, "method": {"name": "r²SCAN", "program": "dft", "known_error": "In our tests its isomer shifts missed 27 measured ones by 0.12 mm/s on average, and its splittings were typically a quarter off, and too large for tin(II)."}, "notes": ["The parameters are for atoms at rest. Velocities are for the γ ray of 23.87 keV. The splitting has the sign of eQVzz, for the excited level's tabulated quadrupole moment Q of −132 mb (Stone, IAEA, INDC(NDS)-0833, 2021).", "The isomer shift is against CaSnO₃ or SnO₂, from the density at the nucleus by a straight line that is fitted to the measured shifts of 27 sites. How well it ranks similar crystals hasn't been tested.", "Spin–orbit coupling is left out, which can move the gradients at and beside Sn. In our tests it moved some heavy elements' by next to nothing, and Bi's in Bi₂Se₃ by over half."], "values": {"sites": {"Sn": {"isomer_shift_mm_per_s": 1.75, "quadrupole_splitting_mm_per_s": 0.33, "Vzz_1e21_V_per_m2": -4.04, "asymmetry": 0, "Vzz_axis": "along c"}}}, "structure": {"cell": {"a": 4.932, "c": 4.408}, "sites": [["Y", "2e", 0, 0.5, 0.5], ["Mg", "1a", 0, 0, 0], ["Sn", "1c", 0.5, 0.5, 0], ["C", "1b", 0, 0, 0.5]], "relaxed_in": "r²SCAN", "starting_structure": "a calculated one from the Open Quantum Materials Database"}, "ground_state": {"method": "r²SCAN", "program": "dft", "energy_above_hull_meV_per_atom": 0, "magnetic_order": "none"}, "notes_on_the_results": {"notes": ["By Löwdin's projections, Sn's valence shell holds 1.41 s and 3.53 p electrons, of which the p orbital along the axis of Vzz holds 1.12 electrons, and the two across it 1.20 each on average. These counts move charge from anions to cations, so they compare only between sites with like neighbours, and to about 0.03 electron. In our tests an imbalance of under 0.2 electron followed the gradient poorly. In a few test crystals an s electron was worth about +3.6 mm/s of shift, and a p electron −0.4."]}, "run_times": {"this_property": ["r²SCAN single point with electric field gradients, 2 runs (5 atoms): 15 s (1,620 k-points) and 25 s (3,718 k-points) on 4 vCPUs (AMD EPYC).", "r²SCAN single point (5 atoms, 784 k-points): 6 s on 4 vCPUs (AMD EPYC).", "Together these used 3.1 vCPU-minutes."]}}